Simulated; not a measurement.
{"formula": "Ce6CO5", "space_group": "C2/m", "property": "relaxed structure and formation energy", "method": {"name": "r²SCAN", "program": "dft", "known_error": "On oxides and halides in our tests, it missed measured formation enthalpies by 0.07 eV per atom and volumes by 1% on average. Its competing phases and elements may have used any of our builds. Put on one zero, their energies agreed within 0.13 meV per atom in nine of ten, but about one magnetic run in fifty ended in another state."}, "notes": ["A learned potential took the relaxation's first steps, and DFT finished it. No distortion of lower symmetry was looked for, except any that an order of spins or orbitals brings, so the crystal may be unstable against one.", "The hull is built from a list of measured and predicted phases of these elements, in the same method. Most of those were relaxed by a learned potential and then loosely by DFT, which in a few left the potential's cell as it was.", "The states at the Fermi level are averaged over about 0.1 eV.", "A label such as Ce1 counts that element's sites, in the structure's order.", "The formation energy is relative to fcc Ce, graphite and O₂ molecules.", "Our list of phases has no other structure of this formula, so none was compared.", "r²SCAN leaves the 4f electron of trivalent Ce at the Fermi level, which can make an insulator a metal. A partly filled 4f shell has several states in r²SCAN, and a calculation can end in one that is up to 0.1 eV per atom above the lowest.", "Without a U, r²SCAN can turn an insulating oxide or halide with moments into a metal.", "r²SCAN can give a metal moments that are too large, or that the real one lacks, and can choose the wrong order.", "The moment on Ce is the spin alone, without the orbital moment, which opposes the spin and is usually larger."], "caution": "Some of these results are doubtful; see the notes after them.", "structure": {"cell": {"a": 6.197, "b": 10.747, "c": 6.202, "beta": 109.59}, "sites": [["Ce", "4i", 0.2508, 0, 0.7513], ["Ce", "8j", 0.2501, 0.3336, 0.7495], ["C", "2a", 0, 0, 0], ["O", "2d", 0, 0.5, 0.5], ["O", "4g", 0, 0.3325, 0], ["O", "4h", 0, 0.1607, 0.5]], "relaxed_in": "r²SCAN", "before_relaxation": {"source": "a calculated one from the Alexandria database", "space_group": "C2/m", "cell": {"a": 6.144, "b": 10.646, "c": 6.146, "beta": 109.49}, "sites": [["Ce", "4i", 0.2511, 0, 0.751], ["Ce", "8j", 0.2497, 0.3331, 0.7492], ["C", "2a", 0, 0, 0], ["O", "2d", 0, 0.5, 0.5], ["O", "4g", 0, 0.3329, 0], ["O", "4h", 0, 0.1614, 0.5]]}}, "values": {"formation_energy_eV_per_atom": -2.678, "energy_above_hull_meV_per_atom": 0, "cohesive_energy_eV_per_atom": 6.48, "band_gap_eV": 0.0, "states_at_fermi_level_per_eV_per_atom": 0.88, "unenhanced_sommerfeld_coefficient_mJ_per_K2_per_mol_of_atoms": 2.08, "density_g_per_cm3": 7.96, "volume_Å3_per_atom": 16.21, "magnetic_order": "antiferromagnetic", "kind_of_order_is_decided_in_this_method": false, "net_moment_μB_per_formula_unit": 0.0, "dimensions_of_bonding": 3, "is_polar": false, "nearest_neighbours_Å": {"Ce–O": 2.49, "Ce–C": 2.53}, "neighbours": {"Ce1": "5 O (2 at 2.49, 2 at 2.53 and 1 at 2.54 Å) and 1 C at 2.53 Å [CeO₅C octahedron]", "Ce2": "5 O (3 at 2.53, 1 at 2.54 and 1 at 2.58 Å) and 1 C at 2.53 Å [CeO₅C octahedron]", "C": "6 Ce at 2.53 Å", "O1": "6 Ce (4 at 2.53 and 2 at 2.54 Å)", "O2": "6 Ce (4 at 2.53 and 2 at 2.54 Å)", "O3": "6 Ce (2 at 2.49, 2 at 2.53 and 2 at 2.58 Å)"}, "shortest_distances_of_other_pairs_Å": {"Ce–Ce": 3.56}, "lowest_mixture_of_other_formulas": [{"formula": "Ce5CO4", "space_group": "I4/m", "share_of_atoms": 0.556, "formation_energy_eV_per_atom": -2.59, "structure_is_from": "Alexandria"}, {"formula": "Ce8CO7", "space_group": "Fm-3m", "share_of_atoms": 0.444, "formation_energy_eV_per_atom": -2.778, "structure_is_by_analogy": true}], "energy_above_that_mixture_meV_per_atom": -5}, "notes_on_the_results": {"notes": ["Through its 1 C and 5 O, each Ce shares edges with 12 Ce, and corners with 6 Ce (Ce–O/C–Ce 177 to 180°).", "The relaxed crystal is itself among the listed phases, one from Alexandria.", "The magnetic order is undecided, since the lowest states are too close to rank with confidence."]}, "run_times": {"relaxation_and_ground_state": ["The learned potential PET-MAD, first guess at the structure, which DFT may not use (12 atoms): 11 s on 4 vCPUs (AMD EPYC).", "r²SCAN single point (12 atoms, 60 k-points, spin-polarised): 3.8 min on 4 vCPUs (Intel Xeon).", "r²SCAN relaxation (12 atoms, 6×6×6 k-mesh, spin-polarised, 5 steps): 45 s on 16 vCPUs (Intel Xeon).", "r²SCAN single point (12 atoms, 192 k-points, light settings): 32 s on 4 vCPUs (Intel Xeon).", "r²SCAN single point, 29 runs (spin-polarised): from 11 s to 2.3 min (both of those: 12 atoms, 192 k-points, light settings) on 16 vCPUs (Intel Xeon), summing to 16 min.", "r²SCAN single point with band energies (24 atoms, 256 k-points, bands at 200 k-points, spin-polarised): 2.4 min on 16 vCPUs (Intel Xeon).", "Together these used 5.4 vCPU-hours."]}}